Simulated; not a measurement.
{"formula": "HoMnO3", "space_group": "P6_3cm", "property": "relaxed structure and ground state", "method": {"name": "revPBE+D3", "program": "our DFT code", "in_general": "The crystal is relaxed with density functional theory in our DFT code, a plane-wave PAW code, using revPBE+D3, with spin. That is revPBE, a GGA functional, with the D3(BJ) correction for dispersion forces. DFT starts from a learned potential's guess (PET-MAD or PET-OMat) where that lies near the starting structure, and from the starting structure too where the guess goes far. A few collinear magnetic orders are tried wherever a moment survives, and the relaxation keeps the starting symmetry unless such an order lowers it. All this is at 0 K, for perfectly ordered crystals, without zero-point energy, spin–orbit coupling or a Hubbard U.", "caveats": ["Holding 4f in the core can leave false steps in formation energy against La and Lu, which keep it in the valence. We haven't measured them in revPBE+D3. A frozen 4f shell overstates the lanthanides' contraction. In our r²SCAN tests against measured cells, insulators' volumes were typically 2% too large with Pr or Nd and 1 to 2% too small with Dy to Tm, against 0.5% too large with Y, La or Lu.", "Our PAW files hold the 4f electrons of Ho in the core, as those of a trivalent ion, so its 4f moments and levels are left out unless a method treats that shell by name."]}, "notes": ["Ho is calculated as trivalent, with its 4f electrons held in the core, so their moment and levels are left out. Its PAW file is pslibrary's, regenerated by Quantum ESPRESSO 7.5's atomic code with an added f projector that was set by agreement with VASP.", "Holding 4f in the core can leave false steps in formation energy against La and Lu, which keep it in the valence. We haven't measured them in revPBE+D3. A frozen 4f shell overstates the lanthanides' contraction. In our r²SCAN tests against measured cells, insulators' volumes were typically 2% too large with Pr or Nd and 1 to 2% too small with Dy to Tm, against 0.5% too large with Y, La or Lu."], "values": {"volume_Å3_per_atom": 12.27, "density_g_per_cm3": 7.25, "formation_energy_eV_per_atom": -2.662, "band_gap_eV": 0.62, "least_direct_gap_eV": 0.62, "magnetic_order_without_4f_moments": "ferrimagnetic", "net_spin_moment_without_4f_moments_μB_per_formula_unit": 1.33, "largest_atomic_spin_moment_without_4f_moments_μB": 3.06}, "structure": {"cell": {"a": 6.085, "c": 11.484}, "sites": [["Ho", "2a", 0, 0, 0], ["Ho", "4b", "1/3", "2/3", 0.0486], ["Mn", "6c", 0.3339, 0, 0.278], ["O", "2a", 0, 0, 0.301], ["O", "4b", "1/3", "2/3", 0.2583], ["O", "6c", 0.3036, 0, 0.1149], ["O", "6c", 0.3623, 0, 0.4408]], "relaxed_in": "revPBE+D3", "starting_structure": "a measured one from the Crystallography Open Database", "before_relaxation": {"space_group": "P6_3cm", "cell": {"a": 6.141, "c": 11.412}, "sites": [["Ho", "2a", 0, 0, 0], ["Ho", "4b", "1/3", "2/3", 0.0425], ["Mn", "6c", 0.3224, 0, 0.2731], ["O", "2a", 0, 0, 0.2968], ["O", "4b", "1/3", "2/3", 0.2561], ["O", "6c", 0.3054, 0, 0.1131], ["O", "6c", 0.3567, 0, 0.4405]]}}, "measured": ["Measured at an unlisted temperature: a = 6.141 Å and c = 11.412 Å (Muñoz et al., Chemistry of Materials 13, 1497, 2001; COD 4002323). The relaxed volume is 1.2% smaller. In the measured cell, the relaxed fractional coordinates put every atom within 0.08 Å of its measured place."], "notes_on_the_results": {"notes": ["Relaxed HoMnO₃: space group P6_3cm, 30 atoms in the primitive cell, 12.27 Å³ per atom, 7.25 g/cm³", "Neighbours: Ho1 and Ho2 have 7 O at 2.26 to 2.41 Å. Mn has 5 O (2 at 1.88, 2 at 2.04 and 1 at 2.05 Å) [MnO₅ trigonal bipyramid]. O1 and O2 have 3 Mn at 2.04 to 2.05 Å and 1 Ho at 2.29 to 2.41 Å. O3 and O4 have 1 Mn at 1.88 Å and 3 Ho at 2.26 to 2.31 Å. The shortest Ho–Mn distance is 3.26 Å, Mn–Mn 3.51 Å and Ho–Ho 3.51 Å.", "Formation energy: −2.662 eV per atom, from hcp Ho (space group P6_3/mmc), antiferromagnetic γ-Mn (space group I4/mmm, not its usual form) and O₂ molecules.", "Magnetism: undecided, since the lowest states are too close to rank with confidence. One has opposed spins and no net moment, and the results here are for another, which is ferrimagnetic, with a net moment of 1.33 μB per formula unit (μ₀M = 0.253 T). Spins are opposed in 2/3 of the Mn–Mn pairs at 3.51 Å. The moments within atomic spheres, whose radii are about 0.4 of each atom's shortest bond and so grow with it, are Mn 3.06 and −2.95; O4 0.03 and −0.03 μB. Ho's 4f moment is left out, since its 4f electrons are held in the core.", "This is the lowest state found from 13 collinear starts. On the structure relaxed from parallel spins, rougher runs with fewer k-points give the states these energies in meV per Mn, by the share of Mn–Mn pairs that are opposed: 2/3 at 3.54 Å and 5/9 at 6.08 Å, −62; this order (2/3 at 3.54 Å and 4/9 at 6.08 Å), −62; 2/3 at 3.54 Å and 2/3 at 6.08 Å, −58; 4/9 at 3.54 Å and 2/9 at 6.08 Å, −37; parallel, 0. With each relaxed and with the full k-points, this state lies 67 meV per Mn below parallel spins. The list leaves out further states, from −37 up. In the list, the state at 0 is a metal.", "Band gap (revPBE+D3): 0.62 eV, direct, at Γ. Both edges belong to the majority spin. The valence bands are as high at a point near k = (0.25, 0, 0), to within 0.01 eV. Here k is in the reciprocal axes of the conventional cell."], "on_the_method": {"caveats": ["Its ground state is ferrimagnetic by opposed spins, unequal in size or number, on sites that are all alike in the starting structure."]}}, "run_times": {"this_calculation": ["The learned potential PET-OMat, first guess at the structure, which DFT may not use (30 atoms): 8 s on 4 vCPUs (AMD EPYC).", "Our DFT code, revPBE+D3 single point, 5 runs (30 atoms, spin-polarised): from 34 s (32 k-points) to 52 s (100 k-points, light settings) on 4 vCPUs (AMD EPYC), summing to 3.6 min.", "Our DFT code, revPBE+D3 single point, 18 runs (spin-polarised): from 11 s (30 atoms, 75 k-points, light settings) to 2.4 min (60 atoms, 72 k-points) on 16 vCPUs, summing to 16 min.", "Our DFT code, revPBE+D3 relaxation, 4 runs (spin-polarised): from 3.0 min (30 atoms, 75 k-points, 6 steps) to 6.5 min (60 atoms, 24 k-points, 9 steps) on 16 vCPUs, summing to 18 min.", "Our DFT code, revPBE+D3 single point with band energies, 2 runs (30 atoms, 144 k-points, spin-polarised): 54 s (bands at 14 k-points) and 1.8 min (bands at 108 k-points) on 16 vCPUs (AMD EPYC).", "s-dftd3, D3 dispersion energies at several volumes (30 atoms): 1 s on 4 vCPUs (AMD EPYC).", "Together these used 9.8 vCPU-hours."]}}